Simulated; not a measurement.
{"formula": "C13H13N3O2", "space_group": "P2_1", "property": "spin–orbit splittings at the band edges", "method": {"name": "r²SCAN with spin–orbit coupling", "program": "dft", "known_error": "In our tests on 11 semiconductors with no atom heavier than tellurium, r²SCAN's split-off energies were typically 5% under the measured ones (in Carrier and Wei, arXiv:cond-mat/0403409), while its gaps are usually too narrow, and its spin splittings have had only one test against measurement (Sakano et al., arXiv:1205.3005)."}, "notes": ["The bands, and so the gap, were made self-consistent with spin–orbit coupling, with no atom moved.", "Coordinates of k are in the reciprocal axes of the conventional cell.", "The remaining notes are on the crystal's structure and ground state.", "In a crystal of molecules, the gap in r²SCAN+rVV10 was typically 35 to 45% narrower than by G₀W₀ in our tests."], "caution": "The crystal's structure or ground state is in some doubt; see the notes after the results.", "values": {"r²SCAN_gap_without_the_coupling_eV": 3.72, "r²SCAN_gap_with_the_coupling_eV": 3.72, "valence_top_at": "near k = (0.5, 0.46, 0)", "conduction_bottom_at": "Γ", "valence_spin_splitting_meV": 2, "conduction_spin_splitting_meV": 0, "conduction_spin_splitting_coefficient_α_eV_Å": "under 0.05"}, "structure": {"cell": {"a": 9.696, "b": 5.532, "c": 11.72, "beta": 108.75}, "sites": [["C", "2a", 0.0178, -0.0485, 0.28], ["C", "2a", -0.0005, 0.0781, 0.6208], ["C", "2a", 0.0743, 0.7916, 0.3748], ["C", "2a", 0.115, 0.4018, 0.8087], ["C", "2a", 0.1312, 0.0275, 0.7093], ["C", "2a", 0.1765, 0.5779, 0.9059], ["C", "2a", 0.1904, 0.1895, 0.8025], ["C", "2a", 0.3315, 0.5, 0.2496], ["C", "2a", 0.3455, 0.1102, 0.1408], ["C", "2a", 0.3988, 0.6666, 0.3384], ["C", "2a", 0.409, 0.2955, 0.2368], ["C", "2a", 0.4505, 0.7655, 0.683], ["C", "2a", 0.4606, 0.1197, 0.5865], ["H", "2a", -0.0207, 0.6775, 0.9188], ["H", "2a", 0.045, 0.4514, 0.4525], ["H", "2a", 0.0749, 0.1183, 0.2762], ["H", "2a", 0.1316, 0.8498, 0.0051], ["H", "2a", 0.1749, 0.8342, 0.446], ["H", "2a", 0.1881, 0.8613, 0.7051], ["H", "2a", 0.2213, 0.5284, 0.1895], ["H", "2a", 0.2924, 0.1485, 0.8722], ["H", "2a", 0.361, 0.7406, 0.014], ["H", "2a", 0.3439, 0.8303, 0.3499], ["H", "2a", 0.3881, 0.5346, 0.9093], ["H", "2a", 0.3888, 0.6051, 0.6899], ["H", "2a", 0.4052, 0.2466, 0.5156], ["O", "2a", 0.2088, 0.0995, 0.0964], ["O", "2a", 0.4334, 0.9752, 0.1115], ["N", "2a", 0.0889, 0.707, 0.9478], ["N", "2a", 0.3186, 0.609, 0.9491], ["N", "2a", 0.3862, 0.9214, 0.5954]], "relaxed_in": "r²SCAN+rVV10", "starting_structure": "a measured one from the Crystallography Open Database"}, "ground_state": {"method": "r²SCAN+rVV10", "program": "dft", "energy_above_hull_meV_per_atom": 164, "magnetic_order": "none"}, "notes_on_the_results": {"notes": ["Without the coupling, neither edge is a threefold level that lies clear of the other bands, so no split-off energy is given.", "Spins at the valence edge: the band's two branches lie 1.9 meV apart. The edge lies 0.047 Å⁻¹ from the zone-boundary point k = (0.5, 0.5, 0), where time reversal makes them meet, and 1.8 meV higher than the band there. At that point the level is fourfold, or nearly, so no one linear coefficient describes it. In the directions that were tried, a step of 0.004 Å⁻¹ parts the two levels nearest the gap as an α of up to 0.08 eV Å would, which doesn't count.", "Spins at the conduction edge: the band's two branches lie within 1 meV of each other. Near Γ they have no splitting that is linear in k, or one with a coefficient under 0.05 eV Å.", "The remaining notes are on the crystal's structure and ground state.", "The crystal's relaxation moved far from the starting structure.", "Its volume ends 8% smaller and its cell's c ends 6% shorter than in the measured structure from which it began. The calculation leaves out thermal and zero-point expansion."]}, "run_times": {"this_property": ["r²SCAN single point, 2 runs (62 atoms): 11 s (18 k-points) and 32 s (72 k-points) on 16 vCPUs (Intel Xeon).", "r²SCAN single point with band energies, 3 runs (62 atoms, 18 k-points): from 8 s (bands at 10 k-points) to 31 s (bands at 56 k-points) on 16 vCPUs, summing to 54 s.", "r²SCAN+SOC single point with band energies (62 atoms, 18 k-points, with a search for the band edges over many further k-points): 2.2 min on 16 vCPUs (Intel Xeon).", "Together these used 61 vCPU-minutes."]}}